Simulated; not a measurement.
{"material": "amorphous Al₀.₆La₀.₄O₁.₅ on GaN", "family": "amorphous insulators on GaN and silicon carbide", "design": {"channel": "GaN", "host": "Al", "guest": "La", "share": 0.4, "nitrogen": 0}, "what": "one periodic stack of amorphous Al₀.₆La₀.₄O₁.₅ and GaN(0001), with two interfaces", "formula": "Al28Ga120La18H18N120O78", "method": "Quenched from the melt with the learned potential PET-MAD, and partly relaxed in r²SCAN with the channel's inner planes held. The barriers use this stack's line-up, HSE06 edges for the channel, and dielectric-dependent PBE0 edges for the vibrating glass. The channel is two mirrored halves, whose backs are capped with hydrogen and face each other across a gap.", "check_against_measurements": {"summary": "Barriers for holes were compared with 18 photoemission values from three groups, mostly of simple oxides on GaN. A change of insulator within one group's values was 0.63 eV off, against 1.03 eV for predicting no change, but among the metal oxides alone it was hardly better than predicting no change. Barriers for electrons failed the same check (1.6 eV off, no better than no change), and oxynitrides, the interface's own dipole and the other properties are unchecked.", "properties": {"barrier for holes": {"bar": "missed, with an error in a change of 0.63 eV, where 0.5 was allowed and predicting no change gives 1.03", "least_change_taken_as_resolved": "0.65 eV"}}, "failed": {"barrier for electrons": "an error in a change of 1.63 eV, against a bar of 0.50 and 1.60 for predicting no change"}}, "known_limit": "Against 12 measured cases on GaN and SiC, ten of this method's conduction edges were within about 0.8 eV, as often high as low. MgO's was about 3 eV too low, and that of an oxide of Al and Ti 1.5 eV too high. So a change in the barrier for electrons between insulators was no better than predicting none.", "caveats": ["By our own rule, a cell is partly crystallised if its cations' strongest Bragg peak is over half a perfect crystal's. Glassy ones have 0.15 to 0.4 of it, and some lie between.", "The hybrid's gaps of these glasses can miss those of real films by about 2 eV either way. Silica's is 9.9 eV against a measured 8.9 (Afanas'ev and Stesmans, 2000), and MgO's barriers on GaN are 2.3 eV for holes and 0.1 for electrons, against a measured 1.2 and 2.8 (Supardan and colleagues, 2019)."], "against_photoemission": "This very pair wasn't compared. In the check's Al₂O₃ on GaN, the insulator's conduction edge over the channel's valence edge is 0.13 eV above the median of 3 series of measurements (whose values span 0.8 eV), and the barrier for holes is within 0.1 eV of the median of 2 series of measurements (whose values span 0.8 eV). In the check's Al₀.₆₄Ti₀.₃₆O₁.₆₈ on GaN, the insulator's conduction edge over the channel's valence edge is 1.55 eV above one group's measured value, and the barrier for holes is 0.66 eV above one group's measured value. This design may miss by another amount.", "quench_ps": 13.8, "partly_crystallised": false, "strongest_bragg_peak_of_the_cations": 0.173, "barriers_ev": {"electrons": 1.804, "holes": 1.366}, "r2scan_gap_at_one_k_point_ev": 2.234, "largest_force_left_ev_angstrom": 0.052, "structure_from_learned_potential": {"lattice_angstrom": [[9.567, 5.524, 0.0], [-9.567, 5.524, 0.0], [0.0, 0.0, 46.857]], "sites_fractional": [["Ga", 0.0006, 0.4961, 0.5978], ["Ga", 0.1691, 0.8327, 0.5974], ["Ga", 0.9999, 0.9976, 0.5978], ["Ga", 0.1624, 0.3298, 0.5991], ["Ga", 0.3426, 0.6663, 0.6022], ["Ga", 0.3394, 0.1668, 0.5969], ["Ga", 0.5005, 0.4955, 0.5987], ["Ga", 0.6693, 0.8294, 0.5972], ["Ga", 0.502, 0.9962, 0.594], ["Ga", 0.6727, 0.3338, 0.5986], ["Ga", 0.8377, 0.6615, 0.5997], ["Ga", 0.8298, 0.1639, 0.5982], ["N", 0.1726, 0.6654, 0.5871], ["N", 0.3327, 0.9984, 0.5834], ["N", 0.1696, 0.1653, 0.5859], ["N", 0.3324, 0.4947, 0.5862], ["N", 0.5022, 0.8279, 0.5836], ["N", 0.5047, 0.3335, 0.5848], ["N", 0.67, 0.6602, 0.5856], ["N", 0.835, 0.9991, 0.5848], ["N", 0.667, 0.1677, 0.5839], ["N", 0.8361, 0.499, 0.5842], ["N", 0.0, 0.8305, 0.5851], ["N", 0.9988, 0.3292, 0.5841], ["Ga", 0.1683, 0.6663, 0.5442], ["Ga", 0.3327, 0.9998, 0.5423], ["Ga", 0.167, 0.167, 0.5435], ["Ga", 0.333, 0.4996, 0.5441], ["Ga", 0.4996, 0.8312, 0.5427], ["Ga", 0.5012, 0.334, 0.5431], ["Ga", 0.6674, 0.6654, 0.5436], ["Ga", 0.8334, 0.0002, 0.5432], ["Ga", 0.6675, 0.1679, 0.5426], ["Ga", 0.8336, 0.5002, 0.5431], ["Ga", 0.9995, 0.8325, 0.5433], ["Ga", 0.9999, 0.3327, 0.5431], ["N", 0.0, 0.5, 0.5297], ["N", 0.1667, 0.8333, 0.5297], ["N", 0.0, 0.0, 0.5297], ["N", 0.1667, 0.3333, 0.5297], ["N", 0.3333, 0.6667, 0.5297], ["N", 0.3333, 0.1667, 0.5297], ["N", 0.5, 0.5, 0.5297], ["N", 0.6667, 0.8333, 0.5297], ["N", 0.5, 0.0, 0.5297], ["N", 0.6667, 0.3333, 0.5297], ["N", 0.8333, 0.6667, 0.5297], ["N", 0.8333, 0.1667, 0.5297], ["Ga", 0.0, 0.5, 0.4879], ["Ga", 0.1667, 0.8333, 0.4879], ["Ga", 0.0, 0.0, 0.4879], ["Ga", 0.1667, 0.3333, 0.4879], ["Ga", 0.3333, 0.6667, 0.4879], ["Ga", 0.3333, 0.1667, 0.4879], ["Ga", 0.5, 0.5, 0.4879], ["Ga", 0.6667, 0.8333, 0.4879], ["Ga", 0.5, 0.0, 0.4879], ["Ga", 0.6667, 0.3333, 0.4879], ["Ga", 0.8333, 0.6667, 0.4879], ["Ga", 0.8333, 0.1667, 0.4879], ["N", 0.1667, 0.6667, 0.4743], ["N", 0.3333, 1.0, 0.4743], ["N", 0.1667, 0.1667, 0.4743], ["N", 0.3333, 0.5, 0.4743], ["N", 0.5, 0.8333, 0.4743], ["N", 0.5, 0.3333, 0.4743], ["N", 0.6667, 0.6667, 0.4743], ["N", 0.8333, 1.0, 0.4743], ["N", 0.6667, 0.1667, 0.4743], ["N", 0.8333, 0.5, 0.4743], ["N", 0.0, 0.8333, 0.4743], ["N", 1.0, 0.3333, 0.4743], ["Ga", 0.1667, 0.6667, 0.4325], ["Ga", 0.3333, 1.0, 0.4325], ["Ga", 0.1667, 0.1667, 0.4325], ["Ga", 0.3333, 0.5, 0.4325], ["Ga", 0.5, 0.8333, 0.4325], ["Ga", 0.5, 0.3333, 0.4325], ["Ga", 0.6667, 0.6667, 0.4325], ["Ga", 0.8333, 1.0, 0.4325], ["Ga", 0.6667, 0.1667, 0.4325], ["Ga", 0.8333, 0.5, 0.4325], ["Ga", 0.0, 0.8333, 0.4325], ["Ga", 1.0, 0.3333, 0.4325], ["N", 0.0, 0.5, 0.4189], ["N", 0.1667, 0.8333, 0.4189], ["N", 0.0, 0.0, 0.4189], ["N", 0.1667, 0.3333, 0.4189], ["N", 0.3333, 0.6667, 0.4189], ["N", 0.3333, 0.1667, 0.4189], ["N", 0.5, 0.5, 0.4189], ["N", 0.6667, 0.8333, 0.4189], ["N", 0.5, 0.0, 0.4189], ["N", 0.6667, 0.3333, 0.4189], ["N", 0.8333, 0.6667, 0.4189], ["N", 0.8333, 0.1667, 0.4189], ["Ga", 0.0, 0.5, 0.3771], ["Ga", 0.1667, 0.8333, 0.3771], ["Ga", 0.0, 0.0, 0.3771], ["Ga", 0.1667, 0.3333, 0.3771], ["Ga", 0.3333, 0.6667, 0.3771], ["Ga", 0.3333, 0.1667, 0.3771], ["Ga", 0.5, 0.5, 0.3771], ["Ga", 0.6667, 0.8333, 0.3771], ["Ga", 0.5, 0.0, 0.3771], ["Ga", 0.6667, 0.3333, 0.3771], ["Ga", 0.8333, 0.6667, 0.3771], ["Ga", 0.8333, 0.1667, 0.3771], ["N", 0.1667, 0.6667, 0.3634], ["N", 0.3333, 1.0, 0.3634], ["N", 0.1667, 0.1667, 0.3634], ["N", 0.3333, 0.5, 0.3634], ["N", 0.5, 0.8333, 0.3634], ["N", 0.5, 0.3333, 0.3634], ["N", 0.6667, 0.6667, 0.3634], ["N", 0.8333, 1.0, 0.3634], ["N", 0.6667, 0.1667, 0.3634], ["N", 0.8333, 0.5, 0.3634], ["N", 0.0, 0.8333, 0.3634], ["N", 1.0, 0.3333, 0.3634], ["H", 0.3333, 1.0, 0.3417], ["H", 0.1667, 0.1667, 0.3417], ["H", 0.3333, 0.5, 0.3417], ["H", 0.5, 0.8333, 0.3417], ["H", 0.6667, 0.6667, 0.3417], ["H", 0.6667, 0.1667, 0.3417], ["H", 0.8333, 0.5, 0.3417], ["H", 0.0, 0.8333, 0.3417], ["H", 1.0, 0.3333, 0.3417], ["Ga", 0.0025, 0.4954, 0.0026], ["Ga", 0.1608, 0.8306, 0.0], ["Ga", 0.0012, 0.0042, 0.0006], ["Ga", 0.1687, 0.339, 0.0006], ["Ga", 0.3351, 0.6705, 0.0018], ["Ga", 0.3325, 0.1709, 0.0004], ["Ga", 0.4987, 0.4998, 0.9965], ["Ga", 0.6732, 0.833, 0.0], ["Ga", 0.4957, 0.0072, 0.9987], ["Ga", 0.6738, 0.342, 0.9983], ["Ga", 0.8331, 0.6671, 0.0048], ["Ga", 0.8209, 0.1594, 0.9985], ["N", 0.1669, 0.6683, 0.0145], ["N", 0.3283, 0.0009, 0.0134], ["N", 0.167, 0.1713, 0.0135], ["N", 0.3361, 0.5032, 0.0139], ["N", 0.5055, 0.8413, 0.0115], ["N", 0.5024, 0.336, 0.0123], ["N", 0.6606, 0.6624, 0.0141], ["N", 0.8328, 0.0005, 0.0141], ["N", 0.6616, 0.1699, 0.0132], ["N", 0.8383, 0.5014, 0.015], ["N", 0.001, 0.8383, 0.0151], ["N", 0.9945, 0.324, 0.0138], ["Ga", 0.1667, 0.6673, 0.0559], ["Ga", 0.3329, 0.0002, 0.0552], ["Ga", 0.1667, 0.1672, 0.0554], ["Ga", 0.3345, 0.5001, 0.0553], ["Ga", 0.5016, 0.8353, 0.0548], ["Ga", 0.5011, 0.3344, 0.0545], ["Ga", 0.6643, 0.6655, 0.0556], ["Ga", 0.8334, 0.0004, 0.0554], ["Ga", 0.6662, 0.1674, 0.0548], ["Ga", 0.8335, 0.499, 0.0562], ["Ga", 0.0012, 0.8349, 0.0562], ["Ga", 0.999, 0.331, 0.0554], ["N", 0.0, 0.5, 0.0691], ["N", 0.1667, 0.8333, 0.0691], ["N", 0.0, 0.0, 0.0691], ["N", 0.1667, 0.3333, 0.0691], ["N", 0.3333, 0.6667, 0.0691], ["N", 0.3333, 0.1667, 0.0691], ["N", 0.5, 0.5, 0.0691], ["N", 0.6667, 0.8333, 0.0691], ["N", 0.5, 0.0, 0.0691], ["N", 0.6667, 0.3333, 0.0691], ["N", 0.8333, 0.6667, 0.0691], ["N", 0.8333, 0.1667, 0.0691], ["Ga", 0.0, 0.5, 0.1109], ["Ga", 0.1667, 0.8333, 0.1109], ["Ga", 0.0, 0.0, 0.1109], ["Ga", 0.1667, 0.3333, 0.1109], ["Ga", 0.3333, 0.6667, 0.1109], ["Ga", 0.3333, 0.1667, 0.1109], ["Ga", 0.5, 0.5, 0.1109], ["Ga", 0.6667, 0.8333, 0.1109], ["Ga", 0.5, 0.0, 0.1109], ["Ga", 0.6667, 0.3333, 0.1109], ["Ga", 0.8333, 0.6667, 0.1109], ["Ga", 0.8333, 0.1667, 0.1109], ["N", 0.1667, 0.6667, 0.1245], ["N", 0.3333, 1.0, 0.1245], ["N", 0.1667, 0.1667, 0.1245], ["N", 0.3333, 0.5, 0.1245], ["N", 0.5, 0.8333, 0.1245], ["N", 0.5, 0.3333, 0.1245], ["N", 0.6667, 0.6667, 0.1245], ["N", 0.8333, 1.0, 0.1245], ["N", 0.6667, 0.1667, 0.1245], ["N", 0.8333, 0.5, 0.1245], ["N", 0.0, 0.8333, 0.1245], ["N", 1.0, 0.3333, 0.1245], ["Ga", 0.1667, 0.6667, 0.1663], ["Ga", 0.3333, 1.0, 0.1663], ["Ga", 0.1667, 0.1667, 0.1663], ["Ga", 0.3333, 0.5, 0.1663], ["Ga", 0.5, 0.8333, 0.1663], ["Ga", 0.5, 0.3333, 0.1663], ["Ga", 0.6667, 0.6667, 0.1663], ["Ga", 0.8333, 1.0, 0.1663], ["Ga", 0.6667, 0.1667, 0.1663], ["Ga", 0.8333, 0.5, 0.1663], ["Ga", 0.0, 0.8333, 0.1663], ["Ga", 1.0, 0.3333, 0.1663], ["N", 0.0, 0.5, 0.1799], ["N", 0.1667, 0.8333, 0.1799], ["N", 0.0, 0.0, 0.1799], ["N", 0.1667, 0.3333, 0.1799], ["N", 0.3333, 0.6667, 0.1799], ["N", 0.3333, 0.1667, 0.1799], ["N", 0.5, 0.5, 0.1799], ["N", 0.6667, 0.8333, 0.1799], ["N", 0.5, 0.0, 0.1799], ["N", 0.6667, 0.3333, 0.1799], ["N", 0.8333, 0.6667, 0.1799], ["N", 0.8333, 0.1667, 0.1799], ["Ga", 0.0, 0.5, 0.2217], ["Ga", 0.1667, 0.8333, 0.2217], ["Ga", 0.0, 0.0, 0.2217], ["Ga", 0.1667, 0.3333, 0.2217], ["Ga", 0.3333, 0.6667, 0.2217], ["Ga", 0.3333, 0.1667, 0.2217], ["Ga", 0.5, 0.5, 0.2217], ["Ga", 0.6667, 0.8333, 0.2217], ["Ga", 0.5, 0.0, 0.2217], ["Ga", 0.6667, 0.3333, 0.2217], ["Ga", 0.8333, 0.6667, 0.2217], ["Ga", 0.8333, 0.1667, 0.2217], ["N", 0.1667, 0.6667, 0.2354], ["N", 0.3333, 1.0, 0.2354], ["N", 0.1667, 0.1667, 0.2354], ["N", 0.3333, 0.5, 0.2354], ["N", 0.5, 0.8333, 0.2354], ["N", 0.5, 0.3333, 0.2354], ["N", 0.6667, 0.6667, 0.2354], ["N", 0.8333, 1.0, 0.2354], ["N", 0.6667, 0.1667, 0.2354], ["N", 0.8333, 0.5, 0.2354], ["N", 0.0, 0.8333, 0.2354], ["N", 1.0, 0.3333, 0.2354], ["H", 0.3333, 1.0, 0.2571], ["H", 0.1667, 0.1667, 0.2571], ["H", 0.3333, 0.5, 0.2571], ["H", 0.5, 0.8333, 0.2571], ["H", 0.6667, 0.6667, 0.2571], ["H", 0.6667, 0.1667, 0.2571], ["H", 0.8333, 0.5, 0.2571], ["H", 0.0, 0.8333, 0.2571], ["H", 1.0, 0.3333, 0.2571], ["O", 0.9595, 0.17, 0.679], ["O", 0.7142, 0.0587, 0.7114], ["O", 0.0887, 0.551, 0.7366], ["Al", 0.5474, 0.1791, 0.8265], ["O", 0.6948, 0.0887, 0.7702], ["Al", 0.8697, 0.6736, 0.7877], ["O", 0.1912, 0.3647, 0.9604], ["O", 0.5907, 0.7216, 0.6867], ["O", 0.5213, 0.5124, 0.8529], ["O", 0.7538, 0.8068, 0.8694], ["Al", 0.646, 0.3766, 0.7156], ["O", 0.9627, 0.0412, 0.8961], ["O", 0.157, 0.8376, 0.9605], ["O", 0.7635, 0.9844, 0.8197], ["O", 0.9513, 0.0048, 0.7241], ["Al", 0.0812, 0.1459, 0.6587], ["O", 0.7514, 0.5103, 0.689], ["O", 0.5055, 0.4848, 0.6404], ["O", 0.4791, 0.9789, 0.6322], ["O", 0.3979, 0.744, 0.8489], ["O", 0.4171, 0.2101, 0.8404], ["O", 0.7737, 0.4664, 0.9003], ["O", 0.1709, 0.1992, 0.7603], ["Al", 0.3931, 0.1101, 0.7052], ["O", 0.4568, 0.0104, 0.9587], ["O", 0.5868, 0.2619, 0.7932], ["O", 0.8039, 0.1593, 0.637], ["La", 0.2801, 0.8245, 0.8808], ["Al", 0.8402, 0.4868, 0.6586], ["La", 0.6188, 0.2155, 0.9259], ["Al", 0.0905, 0.9166, 0.8254], ["La", 0.7616, 0.7164, 0.7158], ["O", 0.1078, 0.2923, 0.6376], ["La", 0.1698, 0.7756, 0.7506], ["O", 0.4886, 0.9989, 0.8171], ["Al", 0.5271, 0.7687, 0.7584], ["O", 0.3827, 0.6596, 0.6395], ["O", 0.0308, 0.4843, 0.9638], ["Al", 0.3723, 0.8079, 0.8164], ["La", 0.9325, 0.5868, 0.9368], ["O", 0.1785, 0.8746, 0.6373], ["La", 0.5233, 0.8355, 0.9363], ["O", 0.5277, 0.9629, 0.8959], ["O", 0.9435, 0.5757, 0.803], ["La", 0.3442, 0.1554, 0.7729], ["Al", 0.8579, 0.8316, 0.9499], ["Al", 0.3472, 0.3255, 0.9399], ["Al", 0.4157, 0.3675, 0.8313], ["Al", 0.537, 0.5059, 0.7692], ["O", 0.0852, 0.0804, 0.8246], ["Al", 0.1912, 0.5231, 0.9476], ["O", 0.98, 0.2488, 0.8583], ["O", 0.1635, 0.9456, 0.788], ["O", 0.0209, 0.2818, 0.7986], ["Al", 0.1062, 0.6503, 0.8205], ["O", 0.3114, 0.1631, 0.9596], ["O", 0.2257, 0.3088, 0.9107], ["Al", 0.9431, 0.4115, 0.7199], ["O", 0.7852, 0.3781, 0.736], ["O", 0.4997, 0.2814, 0.6896], ["O", 0.5202, 0.1541, 0.7328], ["Al", 0.897, 0.1252, 0.714], ["O", 0.4654, 0.6475, 0.9058], ["O", 0.717, 0.3765, 0.9601], ["Al", 0.5271, 0.6517, 0.6528], ["O", 0.4813, 0.4755, 0.9573], ["O", 0.106, 0.5729, 0.8526], ["O", 0.9628, 0.4563, 0.6356], ["Al", 0.5941, 0.0441, 0.7381], ["Al", 0.0743, 0.2338, 0.8304], ["Al", 0.6319, 0.9887, 0.8008], ["O", 0.8728, 0.7689, 0.9159], ["O", 0.4384, 0.5859, 0.758], ["Al", 0.0124, 0.8358, 0.6523], ["O", 0.46, 0.3115, 0.9117], ["La", 0.812, 0.3295, 0.7834], ["O", 0.909, 0.3896, 0.6831], ["O", 0.2085, 0.8312, 0.8318], ["O", 0.5829, 0.4606, 0.7375], ["La", 0.8902, 0.3966, 0.8682], ["O", 0.4591, 0.8681, 0.7424], ["O", 0.7055, 0.8224, 0.755], ["O", 0.6972, 0.8192, 0.9599], ["O", 0.9989, 0.8375, 0.6894], ["O", 0.2327, 0.679, 0.7939], ["O", 0.8892, 0.665, 0.6392], ["La", 0.1892, 0.4127, 0.7638], ["O", 0.9368, 0.7341, 0.7536], ["La", 0.6123, 0.5544, 0.9039], ["O", 0.8433, 0.6831, 0.9663], ["La", 0.6547, 0.7255, 0.8267], ["O", 0.7787, 0.1264, 0.9603], ["Al", 0.094, 0.9995, 0.7079], ["O", 0.9111, 0.8098, 0.8121], ["O", 0.1569, 0.5658, 0.9127], ["Al", 0.2914, 0.9967, 0.9476], ["La", 0.2345, 0.1472, 0.8819], ["O", 0.285, 0.9981, 0.9101], ["O", 0.239, 0.0127, 0.7272], ["O", 0.6875, 0.5879, 0.7905], ["O", 0.3321, 0.6698, 0.9623], ["Al", 0.5168, 0.3359, 0.6536], ["Al", 0.3502, 0.0027, 0.6481], ["O", 0.7116, 0.2266, 0.8403], ["La", 0.9544, 0.0136, 0.7778], ["O", 0.1908, 0.1248, 0.682], ["Al", 0.951, 0.3022, 0.6546], ["O", 0.6786, 0.3676, 0.6383], ["O", 0.4113, 0.3867, 0.7939], ["La", 0.6212, 0.9559, 0.6659], ["O", 0.8134, 0.2222, 0.9034], ["O", 0.6657, 0.8074, 0.6356], ["O", 0.9848, 0.9993, 0.9608], ["O", 0.2502, 0.3369, 0.8429], ["O", 0.9695, 0.2768, 0.7347], ["O", 0.0048, 0.986, 0.638], ["Al", 0.9198, 0.8727, 0.885], ["O", 0.3975, 0.9904, 0.6825], ["La", 0.9758, 0.1887, 0.9331], ["La", 0.7549, 0.0404, 0.8694], ["La", 0.2837, 0.5176, 0.8755], ["O", 0.3834, 0.1746, 0.6365], ["O", 0.5153, 0.8063, 0.7956], ["O", 0.0661, 0.8936, 0.8652]]}, "structure_after_r2scan": {"lattice_angstrom": [[9.567, 5.524, 0.0], [-9.567, 5.524, 0.0], [0.0, 0.0, 46.857]], "sites_fractional": [["Ga", 0.9992, 0.4958, 0.5981], ["Ga", 0.1681, 0.8331, 0.5978], ["Ga", 0.999, 0.9978, 0.5982], ["Ga", 0.161, 0.3299, 0.5993], ["Ga", 0.3419, 0.6669, 0.6023], ["Ga", 0.3385, 0.1674, 0.597], ["Ga", 0.4997, 0.496, 0.5989], ["Ga", 0.6689, 0.8296, 0.5977], ["Ga", 0.5009, 0.9965, 0.5944], ["Ga", 0.6713, 0.334, 0.5988], ["Ga", 0.837, 0.6616, 0.5999], ["Ga", 0.8285, 0.1637, 0.5986], ["N", 0.1716, 0.6657, 0.5873], ["N", 0.3317, 0.9987, 0.5835], ["N", 0.1686, 0.1655, 0.586], ["N", 0.3316, 0.495, 0.5863], ["N", 0.5021, 0.8287, 0.5838], ["N", 0.5039, 0.3341, 0.5848], ["N", 0.6694, 0.6604, 0.5856], ["N", 0.8344, 0.9993, 0.585], ["N", 0.666, 0.1679, 0.584], ["N", 0.835, 0.4991, 0.5843], ["N", 0.9994, 0.8309, 0.5852], ["N", 0.9977, 0.3292, 0.5842], ["Ga", 0.1682, 0.6663, 0.5444], ["Ga", 0.3327, 0.9999, 0.5425], ["Ga", 0.1668, 0.167, 0.5437], ["Ga", 0.3329, 0.4996, 0.5442], ["Ga", 0.4998, 0.8314, 0.543], ["Ga", 0.5012, 0.3341, 0.5432], ["Ga", 0.6674, 0.6655, 0.5437], ["Ga", 0.8333, 0.0003, 0.5434], ["Ga", 0.6674, 0.1679, 0.5428], ["Ga", 0.8334, 0.5002, 0.5433], ["Ga", 0.9993, 0.8326, 0.5434], ["Ga", 0.9996, 0.3327, 0.5432], ["N", 0.0, 0.5, 0.5297], ["N", 0.1667, 0.8333, 0.5297], ["N", 0.0, 0.0, 0.5297], ["N", 0.1667, 0.3333, 0.5297], ["N", 0.3333, 0.6667, 0.5297], ["N", 0.3333, 0.1667, 0.5297], ["N", 0.5, 0.5, 0.5297], ["N", 0.6667, 0.8333, 0.5297], ["N", 0.5, 0.0, 0.5297], ["N", 0.6667, 0.3333, 0.5297], ["N", 0.8333, 0.6667, 0.5297], ["N", 0.8333, 0.1667, 0.5297], ["Ga", 0.0, 0.5, 0.4879], ["Ga", 0.1667, 0.8333, 0.4879], ["Ga", 0.0, 0.0, 0.4879], ["Ga", 0.1667, 0.3333, 0.4879], ["Ga", 0.3333, 0.6667, 0.4879], ["Ga", 0.3333, 0.1667, 0.4879], ["Ga", 0.5, 0.5, 0.4879], ["Ga", 0.6667, 0.8333, 0.4879], ["Ga", 0.5, 0.0, 0.4879], ["Ga", 0.6667, 0.3333, 0.4879], ["Ga", 0.8333, 0.6667, 0.4879], ["Ga", 0.8333, 0.1667, 0.4879], ["N", 0.1667, 0.6667, 0.4743], ["N", 0.3333, 1.0, 0.4743], ["N", 0.1667, 0.1667, 0.4743], ["N", 0.3333, 0.5, 0.4743], ["N", 0.5, 0.8333, 0.4743], ["N", 0.5, 0.3333, 0.4743], ["N", 0.6667, 0.6667, 0.4743], ["N", 0.8333, 1.0, 0.4743], ["N", 0.6667, 0.1667, 0.4743], ["N", 0.8333, 0.5, 0.4743], ["N", 0.0, 0.8333, 0.4743], ["N", 1.0, 0.3333, 0.4743], ["Ga", 0.1667, 0.6667, 0.4325], ["Ga", 0.3333, 1.0, 0.4325], ["Ga", 0.1667, 0.1667, 0.4325], ["Ga", 0.3333, 0.5, 0.4325], ["Ga", 0.5, 0.8333, 0.4325], ["Ga", 0.5, 0.3333, 0.4325], ["Ga", 0.6667, 0.6667, 0.4325], ["Ga", 0.8333, 1.0, 0.4325], ["Ga", 0.6667, 0.1667, 0.4325], ["Ga", 0.8333, 0.5, 0.4325], ["Ga", 0.0, 0.8333, 0.4325], ["Ga", 1.0, 0.3333, 0.4325], ["N", 0.0, 0.5, 0.4189], ["N", 0.1667, 0.8333, 0.4189], ["N", 0.0, 0.0, 0.4189], ["N", 0.1667, 0.3333, 0.4189], ["N", 0.3333, 0.6667, 0.4189], ["N", 0.3333, 0.1667, 0.4189], ["N", 0.5, 0.5, 0.4189], ["N", 0.6667, 0.8333, 0.4189], ["N", 0.5, 0.0, 0.4189], ["N", 0.6667, 0.3333, 0.4189], ["N", 0.8333, 0.6667, 0.4189], ["N", 0.8333, 0.1667, 0.4189], ["Ga", 0.0, 0.5, 0.3771], ["Ga", 0.1667, 0.8333, 0.3771], ["Ga", 0.0, 0.0, 0.3771], ["Ga", 0.1667, 0.3333, 0.3771], ["Ga", 0.3333, 0.6667, 0.3771], ["Ga", 0.3333, 0.1667, 0.3771], ["Ga", 0.5, 0.5, 0.3771], ["Ga", 0.6667, 0.8333, 0.3771], ["Ga", 0.5, 0.0, 0.3771], ["Ga", 0.6667, 0.3333, 0.3771], ["Ga", 0.8333, 0.6667, 0.3771], ["Ga", 0.8333, 0.1667, 0.3771], ["N", 0.1667, 0.6667, 0.3634], ["N", 0.3333, 1.0, 0.3634], ["N", 0.1667, 0.1667, 0.3634], ["N", 0.3333, 0.5, 0.3634], ["N", 0.5, 0.8333, 0.3634], ["N", 0.5, 0.3333, 0.3634], ["N", 0.6667, 0.6667, 0.3634], ["N", 0.8333, 1.0, 0.3634], ["N", 0.6667, 0.1667, 0.3634], ["N", 0.8333, 0.5, 0.3634], ["N", 0.0, 0.8333, 0.3634], ["N", 1.0, 0.3333, 0.3634], ["H", 0.3333, 1.0, 0.3417], ["H", 0.1667, 0.1667, 0.3417], ["H", 0.3333, 0.5, 0.3417], ["H", 0.5, 0.8333, 0.3417], ["H", 0.6667, 0.6667, 0.3417], ["H", 0.6667, 0.1667, 0.3417], ["H", 0.8333, 0.5, 0.3417], ["H", 0.0, 0.8333, 0.3417], ["H", 1.0, 0.3333, 0.3417], ["Ga", 0.0021, 0.4964, 0.0029], ["Ga", 0.1607, 0.8319, 0.0001], ["Ga", 0.0009, 0.0048, 0.0004], ["Ga", 0.1682, 0.3398, 0.0007], ["Ga", 0.3344, 0.6712, 0.0017], ["Ga", 0.3323, 0.1722, 0.0004], ["Ga", 0.4983, 0.5006, 0.9967], ["Ga", 0.6728, 0.834, 0.9997], ["Ga", 0.4953, 0.0085, 0.9987], ["Ga", 0.6732, 0.3419, 0.9981], ["Ga", 0.8329, 0.6682, 0.0047], ["Ga", 0.8209, 0.1596, 0.9988], ["N", 0.167, 0.6695, 0.0147], ["N", 0.3284, 0.0023, 0.0136], ["N", 0.1668, 0.1721, 0.0135], ["N", 0.3358, 0.5043, 0.014], ["N", 0.5052, 0.8421, 0.0115], ["N", 0.5024, 0.3368, 0.0124], ["N", 0.6604, 0.6636, 0.0141], ["N", 0.8325, 0.0004, 0.0142], ["N", 0.6615, 0.1703, 0.0133], ["N", 0.8377, 0.5022, 0.0149], ["N", 0.0009, 0.8393, 0.0152], ["N", 0.9945, 0.325, 0.014], ["Ga", 0.1667, 0.6676, 0.0559], ["Ga", 0.3328, 0.0004, 0.0551], ["Ga", 0.1665, 0.1672, 0.0553], ["Ga", 0.3344, 0.5003, 0.0553], ["Ga", 0.5017, 0.8356, 0.0546], ["Ga", 0.501, 0.3344, 0.0544], ["Ga", 0.6641, 0.6656, 0.0555], ["Ga", 0.8334, 0.0003, 0.0553], ["Ga", 0.666, 0.1674, 0.0548], ["Ga", 0.8333, 0.4992, 0.056], ["Ga", 0.0012, 0.8351, 0.0561], ["Ga", 0.9989, 0.3309, 0.0554], ["N", 0.0, 0.5, 0.0691], ["N", 0.1667, 0.8333, 0.0691], ["N", 0.0, 0.0, 0.0691], ["N", 0.1667, 0.3333, 0.0691], ["N", 0.3333, 0.6667, 0.0691], ["N", 0.3333, 0.1667, 0.0691], ["N", 0.5, 0.5, 0.0691], ["N", 0.6667, 0.8333, 0.0691], ["N", 0.5, 0.0, 0.0691], ["N", 0.6667, 0.3333, 0.0691], ["N", 0.8333, 0.6667, 0.0691], ["N", 0.8333, 0.1667, 0.0691], ["Ga", 0.0, 0.5, 0.1109], ["Ga", 0.1667, 0.8333, 0.1109], ["Ga", 0.0, 0.0, 0.1109], ["Ga", 0.1667, 0.3333, 0.1109], ["Ga", 0.3333, 0.6667, 0.1109], ["Ga", 0.3333, 0.1667, 0.1109], ["Ga", 0.5, 0.5, 0.1109], ["Ga", 0.6667, 0.8333, 0.1109], ["Ga", 0.5, 0.0, 0.1109], ["Ga", 0.6667, 0.3333, 0.1109], ["Ga", 0.8333, 0.6667, 0.1109], ["Ga", 0.8333, 0.1667, 0.1109], ["N", 0.1667, 0.6667, 0.1245], ["N", 0.3333, 1.0, 0.1245], ["N", 0.1667, 0.1667, 0.1245], ["N", 0.3333, 0.5, 0.1245], ["N", 0.5, 0.8333, 0.1245], ["N", 0.5, 0.3333, 0.1245], ["N", 0.6667, 0.6667, 0.1245], ["N", 0.8333, 1.0, 0.1245], ["N", 0.6667, 0.1667, 0.1245], ["N", 0.8333, 0.5, 0.1245], ["N", 0.0, 0.8333, 0.1245], ["N", 1.0, 0.3333, 0.1245], ["Ga", 0.1667, 0.6667, 0.1663], ["Ga", 0.3333, 1.0, 0.1663], ["Ga", 0.1667, 0.1667, 0.1663], ["Ga", 0.3333, 0.5, 0.1663], ["Ga", 0.5, 0.8333, 0.1663], ["Ga", 0.5, 0.3333, 0.1663], ["Ga", 0.6667, 0.6667, 0.1663], ["Ga", 0.8333, 1.0, 0.1663], ["Ga", 0.6667, 0.1667, 0.1663], ["Ga", 0.8333, 0.5, 0.1663], ["Ga", 0.0, 0.8333, 0.1663], ["Ga", 1.0, 0.3333, 0.1663], ["N", 0.0, 0.5, 0.1799], ["N", 0.1667, 0.8333, 0.1799], ["N", 0.0, 0.0, 0.1799], ["N", 0.1667, 0.3333, 0.1799], ["N", 0.3333, 0.6667, 0.1799], ["N", 0.3333, 0.1667, 0.1799], ["N", 0.5, 0.5, 0.1799], ["N", 0.6667, 0.8333, 0.1799], ["N", 0.5, 0.0, 0.1799], ["N", 0.6667, 0.3333, 0.1799], ["N", 0.8333, 0.6667, 0.1799], ["N", 0.8333, 0.1667, 0.1799], ["Ga", 0.0, 0.5, 0.2217], ["Ga", 0.1667, 0.8333, 0.2217], ["Ga", 0.0, 0.0, 0.2217], ["Ga", 0.1667, 0.3333, 0.2217], ["Ga", 0.3333, 0.6667, 0.2217], ["Ga", 0.3333, 0.1667, 0.2217], ["Ga", 0.5, 0.5, 0.2217], ["Ga", 0.6667, 0.8333, 0.2217], ["Ga", 0.5, 0.0, 0.2217], ["Ga", 0.6667, 0.3333, 0.2217], ["Ga", 0.8333, 0.6667, 0.2217], ["Ga", 0.8333, 0.1667, 0.2217], ["N", 0.1667, 0.6667, 0.2354], ["N", 0.3333, 1.0, 0.2354], ["N", 0.1667, 0.1667, 0.2354], ["N", 0.3333, 0.5, 0.2354], ["N", 0.5, 0.8333, 0.2354], ["N", 0.5, 0.3333, 0.2354], ["N", 0.6667, 0.6667, 0.2354], ["N", 0.8333, 1.0, 0.2354], ["N", 0.6667, 0.1667, 0.2354], ["N", 0.8333, 0.5, 0.2354], ["N", 0.0, 0.8333, 0.2354], ["N", 1.0, 0.3333, 0.2354], ["H", 0.3333, 1.0, 0.2571], ["H", 0.1667, 0.1667, 0.2571], ["H", 0.3333, 0.5, 0.2571], ["H", 0.5, 0.8333, 0.2571], ["H", 0.6667, 0.6667, 0.2571], ["H", 0.6667, 0.1667, 0.2571], ["H", 0.8333, 0.5, 0.2571], ["H", 0.0, 0.8333, 0.2571], ["H", 1.0, 0.3333, 0.2571], ["O", 0.9592, 0.1732, 0.6794], ["O", 0.7094, 0.0612, 0.7109], ["O", 0.0843, 0.5509, 0.7364], ["Al", 0.5431, 0.182, 0.8264], ["O", 0.6903, 0.0923, 0.7698], ["Al", 0.8632, 0.6759, 0.7885], ["O", 0.1899, 0.3664, 0.9606], ["O", 0.5855, 0.7231, 0.687], ["O", 0.5172, 0.5154, 0.853], ["O", 0.7489, 0.81, 0.8695], ["Al", 0.6412, 0.3777, 0.716], ["O", 0.956, 0.0424, 0.8966], ["O", 0.1567, 0.841, 0.9608], ["O", 0.758, 0.9894, 0.8195], ["O", 0.9458, 0.0049, 0.7239], ["Al", 0.0794, 0.1474, 0.6589], ["O", 0.7466, 0.5095, 0.6889], ["O", 0.5039, 0.4858, 0.6405], ["O", 0.4757, 0.9802, 0.6325], ["O", 0.3963, 0.7473, 0.8479], ["O", 0.4137, 0.2135, 0.8409], ["O", 0.7672, 0.4669, 0.9003], ["O", 0.1665, 0.2019, 0.76], ["Al", 0.3878, 0.113, 0.7053], ["O", 0.4557, 0.0133, 0.9589], ["O", 0.5838, 0.2663, 0.7935], ["O", 0.8014, 0.1577, 0.6372], ["La", 0.2828, 0.8347, 0.8796], ["Al", 0.8366, 0.4859, 0.6589], ["La", 0.6103, 0.2175, 0.9244], ["Al", 0.0848, 0.9212, 0.8254], ["La", 0.7589, 0.718, 0.7164], ["O", 0.1057, 0.2927, 0.6377], ["La", 0.1622, 0.7757, 0.7503], ["O", 0.4826, 0.002, 0.8166], ["Al", 0.5238, 0.7719, 0.7578], ["O", 0.3834, 0.6635, 0.6397], ["O", 0.0301, 0.4863, 0.9643], ["Al", 0.3683, 0.8106, 0.8155], ["La", 0.9255, 0.5819, 0.9369], ["O", 0.1765, 0.8751, 0.6376], ["La", 0.5219, 0.8398, 0.9362], ["O", 0.5282, 0.9695, 0.896], ["O", 0.9366, 0.5781, 0.8042], ["La", 0.3398, 0.1582, 0.773], ["Al", 0.8574, 0.8335, 0.9496], ["Al", 0.3437, 0.3286, 0.94], ["Al", 0.4122, 0.3705, 0.8313], ["Al", 0.5331, 0.509, 0.7695], ["O", 0.0785, 0.0844, 0.8251], ["Al", 0.189, 0.5245, 0.9475], ["O", 0.9796, 0.2563, 0.8587], ["O", 0.1584, 0.9511, 0.7884], ["O", 0.0188, 0.2882, 0.7986], ["Al", 0.1019, 0.6543, 0.8206], ["O", 0.3109, 0.1659, 0.9597], ["O", 0.2224, 0.3129, 0.9108], ["Al", 0.9382, 0.4115, 0.7199], ["O", 0.7818, 0.381, 0.736], ["O", 0.494, 0.2846, 0.6899], ["O", 0.5169, 0.1594, 0.7326], ["Al", 0.8918, 0.1258, 0.7139], ["O", 0.4582, 0.651, 0.9061], ["O", 0.7149, 0.374, 0.96], ["Al", 0.5259, 0.6525, 0.6531], ["O", 0.4783, 0.4763, 0.9578], ["O", 0.1036, 0.5783, 0.8528], ["O", 0.9595, 0.4555, 0.6358], ["Al", 0.59, 0.0484, 0.7377], ["Al", 0.0711, 0.2393, 0.8304], ["Al", 0.6268, 0.9928, 0.8003], ["O", 0.8694, 0.7697, 0.9156], ["O", 0.4349, 0.5891, 0.7582], ["Al", 0.0104, 0.8357, 0.6528], ["O", 0.4553, 0.3158, 0.9115], ["La", 0.8089, 0.3332, 0.7834], ["O", 0.9045, 0.3888, 0.6832], ["O", 0.2032, 0.8348, 0.8317], ["O", 0.5813, 0.4649, 0.7379], ["La", 0.8856, 0.4024, 0.8677], ["O", 0.4557, 0.8722, 0.742], ["O", 0.7018, 0.8252, 0.7548], ["O", 0.6956, 0.8202, 0.9596], ["O", 0.9982, 0.8387, 0.6897], ["O", 0.2265, 0.6822, 0.7936], ["O", 0.8877, 0.6653, 0.6394], ["La", 0.1857, 0.4152, 0.763], ["O", 0.9313, 0.7337, 0.7543], ["La", 0.6081, 0.5586, 0.9031], ["O", 0.8442, 0.6865, 0.9664], ["La", 0.6467, 0.7296, 0.8268], ["O", 0.7794, 0.1253, 0.9608], ["Al", 0.0903, 0.0014, 0.7082], ["O", 0.9057, 0.8137, 0.8125], ["O", 0.1469, 0.5601, 0.9129], ["Al", 0.29, 0.9995, 0.9476], ["La", 0.2294, 0.1513, 0.8818], ["O", 0.2865, 0.0041, 0.9102], ["O", 0.2348, 0.0141, 0.7275], ["O", 0.6815, 0.5916, 0.7913], ["O", 0.3296, 0.6716, 0.9623], ["Al", 0.5149, 0.3376, 0.6539], ["Al", 0.3477, 0.0049, 0.6484], ["O", 0.7057, 0.2269, 0.8407], ["La", 0.9492, 0.018, 0.778], ["O", 0.1885, 0.1269, 0.6825], ["Al", 0.9472, 0.3015, 0.6549], ["O", 0.6755, 0.3668, 0.6385], ["O", 0.4064, 0.3893, 0.794], ["La", 0.6128, 0.9517, 0.6666], ["O", 0.8103, 0.2284, 0.9035], ["O", 0.6654, 0.8071, 0.636], ["O", 0.9841, 0.001, 0.9607], ["O", 0.247, 0.3395, 0.8432], ["O", 0.962, 0.2758, 0.735], ["O", 0.0033, 0.9864, 0.6384], ["Al", 0.9149, 0.8754, 0.8849], ["O", 0.3945, 0.994, 0.6828], ["La", 0.9723, 0.1942, 0.9329], ["La", 0.7532, 0.0467, 0.8691], ["La", 0.2766, 0.5204, 0.8752], ["O", 0.3813, 0.1763, 0.6366], ["O", 0.5111, 0.811, 0.7949], ["O", 0.0625, 0.8989, 0.8652]]}, "definitions": "The barrier for holes is the channel's valence edge less the insulator's, and that for electrons is the insulator's conduction edge less the channel's. By our own rule, the glass's valence edge passes over one filled level for every 20 anions, which in oxides usually puts it 0.2 to 0.7 eV under the highest, and with nitrogen can put it further. Its conduction edge passes over up to as many empty levels that are spread over fewer than ten atoms.", "run_times": ["r²SCAN and HSE06 on the channel's crystal (4 atoms): 11 s on 16 vCPUs (Intel Xeon).", "melt, quench and vibrations of the glass with PET-MAD, 6 runs (105 atoms): 1,071 to 1,302 s each on 4 vCPUs (Intel Xeon).", "r²SCAN relaxation of the glass in the DFT code, 6 runs (105 atoms): 210 to 512 s each on 16 vCPUs (AMD EPYC, Intel Xeon).", "levels of the glass in the DFT code, once with HSE06 and twice with dielectric-dependent PBE0, 6 runs (105 atoms): 208 to 375 s each on 16 vCPUs (AMD EPYC).", "melt and quench of the insulator on the channel with PET-MAD, 10 runs (292 atoms): 674 to 2,848 s each on 16 vCPUs (AMD EPYC, Intel Xeon).", "r²SCAN relaxation of the stack in the DFT code, 10 runs (382 atoms): 507 to 1,416 s each on 16 vCPUs (AMD EPYC, Intel Xeon)."]}